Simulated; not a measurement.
{"material": "amorphous Sb₃₆Te₆₄", "family": "selector and phase-change alloys", "design": {"base": "Sb", "second": "Te", "second_percent": 64, "third": null, "third_percent": 0, "fourth": null, "fourth_percent": 0}, "nominal_atomic_percent": {"Sb": 36.0, "Te": 64.0}, "method": "A learned potential (a NEP) cooled 6 melts of about 100 atoms (starting temperature 1200 K) at 0.7 to 2.1 K/ps, under 0.3 GPa, and another, PET-MAD, annealed them. r²SCAN+rVV10 then relaxed each glass's atoms and volume at 0 K. The melts were cooled under a load, which was chosen to bring six trial glasses near their measured densities. So fast a quench leaves more disorder than a real glass has, and the composition may really crystallise or unmix. The cells were relaxed in r²SCAN+rVV10 at one k-point, without spin, first by VASP and then more tightly by our DFT code, which moved a cell's atoms by up to 1.48 Å. The density, the neighbours, the spectrum and HSE06's levels are our DFT code's, of the cells as it left them. The moduli, the formation energy and any dielectric constant are VASP's, of the cells as VASP had left them. A cell counts as relaxed if no force is over 0.15 eV/Å. A learned potential proposes how the ions follow a strain or a field, and directions in which it slides are pinned. That can leave one cell's modulus a fifth too high. The moduli are Voigt's averages, an upper bound. Neighbours are counted within 0.4 Å of the sum of their covalent radii but not across four-membered rings, and their means are over the atoms. The mean bond length averages each kind of bond's median. The formation energy is from the elements' crystals and molecules, whose runs had their own cutoff and k-meshes, with no correction. The electrons' responses are plain r²SCAN's. The spectrum is our DFT code's, of independent electrons on a 2×2×2 mesh, with the empty bands raised by HSE06's shift. Tauc's line is fitted where α is 100,000 to 400,000 per cm. The index is at 1550 nm, from that spectrum alone. The index leaves out the defects' absorption, below the Tauc gap or under 0.25 eV in r²SCAN. From that cut up to the foot of the range of Tauc's fit, or to 0.2 eV above the cut if that is higher, ε₂ is capped by a curve of Tauc's form, (1 − cut/E)², which is scaled to meet the spectrum there, so that ε₂ falls to zero with no step. That shape is a choice. The index's standard error holds the cut and the cap still. A nearly gapless cell's index can be a fifth from the others'. The gap between a cell's HSE06 levels is left out where its gap at Γ in r²SCAN+rVV10 is under 0.25 eV, as such a cell may have a lower state with spin.", "check_against_measurements": {"summary": "Against measurements on chalcogenide films and glasses, this method's mean error, and its root-mean-square error in a change, were: density 3% low and 4% (32 cases, and 1 with no value); Young's modulus 14% low and 20% (32 cases); index 7% high and 11% (18 cases); dielectric constant κ 4% high and 24% (8 cases, and 2 with no value); Tauc gap 22% low and 29% (27 cases). Over amorphous materials of all sorts, they were 1% high and 2% for 50 bond lengths, and 1% high and 13% for 53 coordination numbers. Between like materials the Tauc gap did no better than predicting no change. There were too few cases to judge dielectric constant κ. No formation energy or thermal conductivity was compared. The check didn't have the cap on the spectrum, or our DFT code's relaxation, spectra and levels, so the errors with those are untested.", "properties": {"density": {"bar": "met", "least_change_taken_as_resolved": "10%"}, "Young's modulus": {"bar": "missed, with an error in a change of 20%, against a bar of 13% and 44% for predicting no change", "least_change_taken_as_resolved": "22%"}, "refractive index": {"bar": "missed, with an error in a change of 11%, against a bar of 3.5% and 22% for predicting no change", "least_change_taken_as_resolved": "13%"}, "mean bond length": {"bar": "missed, with an error in a change of 2.7% among films, against a bar of 2% and 22% for predicting no change", "least_change_taken_as_resolved": "4%"}, "mean coordination number": {"bar": "missed, with an error in a change of 13% (15% among films), against a bar of 10% and 69% for predicting no change", "least_change_taken_as_resolved": "17%"}}, "failed": {"Tauc gap, between like materials": "an error in a change of 29%, against a bar of 9% and 24% for predicting no change"}}, "caution": "Some of these results are doubtful; see the notes after them.", "density_g_per_cm3": {"mean": 5.828, "standard_error": 0.03, "cells": 5}, "youngs_modulus_gpa": null, "refractive_index": {"mean": 4.744, "standard_error": 0.118, "cells": 5}, "tauc_gap_ev": {"mean": 0.734, "standard_error": 0.04, "cells": 5}, "mean_coordination": {"mean": 2.604, "standard_error": 0.035, "cells": 5}, "mean_bond_length_angstrom": {"mean": 2.883, "standard_error": 0.011, "cells": 5}, "formation_energy_ev_per_atom": {"mean": 0.014, "standard_error": 0.003, "cells": 5}, "reuss_lower_bound_on_youngs_modulus_gpa": null, "neighbours": {"Sb": {"Sb": {"number": 0.144, "median_distance_angstrom": 2.935}, "Te": {"number": 3.189, "median_distance_angstrom": 2.889}}, "Te": {"Sb": {"number": 1.794, "median_distance_angstrom": 2.889}, "Te": {"number": 0.4, "median_distance_angstrom": 2.814}}}, "spectrum": {"note": "Near and below the gap it includes the defect states that so fast a quench leaves. There one cell's transition can dominate, and so coarse a mesh can exaggerate it.", "photon_energy_ev": [0.2, 0.7, 1.2, 1.7, 2.2, 2.7, 3.2, 3.7], "epsilon_2": [0.0, 4.179, 8.408, 17.694, 23.695, 22.484, 18.678, 14.584]}, "each_cells_hse06_gap_between_levels_at_gamma_ev": null, "hse06_shift_of_the_spectrum_ev": 0.249, "each_cells_refractive_index": [4.874, 4.552, 4.523, 5.129, 4.614], "notes_on_the_results": {"why_null": "Values of each_cells_hse06_gap_between_levels_at_gamma_ev, youngs_modulus_gpa and reuss_lower_bound_on_youngs_modulus_gpa that aren't known to be sound are left out.", "remarks": ["4 of the 6 melts showed Bragg peaks at first, and ended amorphous only when cooled again, faster.", "1 of the 6 melts ended with crystallites or stacked layers, and is left out.", "Cell 2 gave no response to a field. As VASP had left it, its gap in r²SCAN is under 0.25 eV, which is too narrow for a finite field.", "Cell 3 gave no response to a field. As VASP had left it, its gap in r²SCAN is under 0.25 eV, which is too narrow for a finite field.", "Cell 4 gave no response to a field. As VASP had left it, its gap in r²SCAN is under 0.25 eV, which is too narrow for a finite field.", "HSE06's highest filled and lowest empty levels at Γ may be a defect's.", "HSE06's shift is how much further apart it puts the six levels on each side of the gap, on average, than r²SCAN does.", "Tauc's line is fitted to the cells' mean r²SCAN spectrum of independent electrons, raised by HSE06's shift, where α is 100,000 to 400,000 cm⁻¹.", "The cells that have a spectrum have a mean density of 5.828 g/cm³.", "These cells' mean spectrum absorbs at the index's wavelength (α is about 30,000 cm⁻¹, before any cap), so that figure is the real part.", "The index depends on the place and the shape of its cut. With a linear ramp from 0.2 eV below the cut to 0.2 eV above it, in place of the cap, it would be 4.756."]}, "run_times": ["melt and quench on a learned NEP in LAMMPS, and an anneal on PET-MAD-S 1.6, 6 runs (100 atoms): 1,119 to 1,434 s each on 4 vCPUs (AMD EPYC).", "r²SCAN+rVV10 relaxation in our DFT code, 5 runs (100 atoms): 143 to 759 s each on 8 vCPUs (Intel Xeon).", "r²SCAN optical spectrum and HSE06 levels in our DFT code, 5 runs (100 atoms): 131 to 468 s each on 16 vCPUs (AMD EPYC, Intel Xeon)."]}